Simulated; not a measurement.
{"formula": "VMn2Ru", "space_group": "F-43m", "property": "plasma frequency and Fermi velocity", "method": {"name": "r²SCAN", "program": "The DFT code and BoltzTraP2 26.3.1", "known_error": "In our tests on 28 metals, its plasma frequencies missed the measured ones by 13% in the median and were mostly too high, most of all in the magnets Fe and FeSn, at 1.7 and 2.6 times the measured."}, "notes": ["BoltzTraP2 interpolated the bands from 145 irreducible k-points. The sums over the Fermi surface are at 300 K, without spin–orbit coupling. The plasma frequency is Drude's, unscreened. All electrons are taken to have one mean free path λ, which isn't calculated. Correlations that make electrons heavier are left out.", "These are the figures of the magnetic order that is given, and can change much with that order.", "The remaining notes are on the crystal's structure and ground state.", "r²SCAN can give a metal moments that are too large, or that the real one lacks, and can choose the wrong order.", "r²SCAN's large moments on Mn made several metals' volumes over 5% too large in our tests."], "structure": {"cell": {"a": 6.023}, "sites": [["V", "4a", 0, 0, 0], ["Mn", "4b", 0.5, 0.5, 0.5], ["Mn", "4c", 0.25, 0.25, 0.25], ["Ru", "4d", 0.75, 0.75, 0.75]], "relaxed_in": "r²SCAN", "starting_structure": "a calculated one from the Open Quantum Materials Database"}, "values": {"plasma_frequency_eV": 4.2, "rms_fermi_velocity_1e5_m_per_s": 3.32, "resistivity_times_mean_free_path_1e-16_ohm_m2": 10.1, "spin_polarisation_of_current_percent": -21}, "ground_state": {"method": "r²SCAN", "program": "dft", "energy_above_hull_meV_per_atom": 58, "magnetic_order": "ferrimagnetic"}, "notes_on_the_results": {"notes": ["The mean plasma frequency is 2.65 eV for the majority spin and 3.27 eV for the minority spin, which add in squares. In these sums the two spins have 0.46 and 0.38 states per eV and atom, with root-mean-square velocities of 2.83 and 3.82 × 10⁵ m/s. With one relaxation time, the current's spin polarisation is 21%, in favour of the minority spin."]}, "run_times": {"this_property": ["r²SCAN single point with band energies, 3 runs (4 atoms, 16×16×16 k-mesh, spin-polarised): from 27 s (bands at 56 k-points) to 47 s (bands at 320 k-points) on 4 vCPUs (Intel Xeon), summing to 1.7 min.", "BoltzTraP2, band interpolation and Boltzmann transport, 2 runs (4 atoms, 10 bands): 8 s (56 irreducible k-points) and 9 s (145 irreducible k-points) on 4 vCPUs (AMD EPYC).", "Together these used 7.9 vCPU-minutes."]}}